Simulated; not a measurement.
{"guest": "S", "face": "CsCl-type RuSi(110)", "about": "S in place of Ru, from the face inwards. That bears on whether it gathers at the face of a growing film of RuSi, or is buried in it. The face was cut from the crystal with a = 2.93 Å, with Ru and Si outermost.", "method": "Plane-wave PAW DFT in VASP 6.6.1, with its usual datasets at 450 eV. rev-vdW-DF2 made the structures, from the proposals of the learned potential PET-MAD. RPBE, BEEF-vdW and r²SCAN+rVV10 are single points on those, with all lengths scaled to each one's own lattice. The face is an ideal one, in a small cell with no other defect, and energies are electronic unless they say otherwise. The slab is Ru36Si36, 10.4 Å thick with its lowest 24 atoms held, in a cell of 0.73 nm² by 23.9 Å. Its k-mesh is 3×3 for structures and 4×4 shifted for energies, which are extrapolated from a Gaussian smearing of 0.2 eV, and have a dipole correction. The slab's runs have no spin, and each state was tested for a magnet from one start in rev-vdW-DF2. Against rev-vdW-DF2's, lengths are +0.6% in RPBE, +0.3% in BEEF-vdW, -0.6% in r²SCAN+rVV10. The guest is counted from H2S less H2, in the gas, and the atom that it replaces from solid Ru, which needn't be in equilibrium with this compound.", "search": "One Ru atom was replaced in each of 3 of its planes. At each site, PET-MAD relaxed 32 starts up to 1.5 Å off the site, and DFT the lowest one or two that stayed within 2.4 Å of it and left the other atoms on theirs. Any structure in which whole planes of the film had slid was set aside, even if lower, since these values are for the unfaulted film. The guest may be lower between the atoms, on top of the face, or where a neighbour has filled the site, none of which is sought here, and nor is any barrier.", "known_errors": ["Our check against measurements, mostly quoted ones, had only lone atoms in pure metals, with no halogen and only two on a lattice site. It added the interstitials' zero-point energies. For the deepest H's energy against the enthalpy of solution in the bulk, in 14 cases (H), rev-vdW-DF2 was off by a mean 0.11 eV (24% of their mean size), and by 21% in the changes between them, which met our mark. The first figure is 42% in RPBE, 52% in BEEF-vdW and 23% in r²SCAN+rVV10. For the face's state against the deepest, beside the enthalpy of segregation, in 15 cases (C, S, Si and H), rev-vdW-DF2 was off by a mean 0.29 eV (23% of their mean size), and by 56% in the changes between them, which missed our mark. The first figure is 25% in RPBE, 25% in BEEF-vdW and 30% in r²SCAN+rVV10. Those on a lattice site were off by 0.70 eV (50%) and 0.75 eV (79%), against measurements that we had marked beforehand as weak.", "In random samples, the differences between a case's states and tops moved by a mean 0.01 eV (1% of their mean size) and at most 0.10 eV, in 174 cases, with two more k-points each way in rev-vdW-DF2. Lone atoms' formation energies then moved by a mean 0.01 eV (1% of their mean size) and at most 0.14 eV, in 171 cases. The Bader charges' grid wasn't tested.", "Our DFT code, a second code with its own datasets, differed on the energies between states and tops by a mean 0.02 eV (1% of their mean size) and at most 0.14 eV, in 122 cases, and in r²SCAN+rVV10 by a mean 0.02 eV (1% of their mean size) and at most 0.15 eV, in 122 cases. It didn't repeat the formation energies.", "On lattice sites, a larger slab moved those differences in rev-vdW-DF2 by a mean 0.11 eV (13% of their mean size) and at most 0.53 eV, in 18 cases, and the formation energies by a mean 0.09 eV (5% of their mean size) and at most 0.59 eV, in 20 cases.", "Between the atoms, a larger slab moved those differences in rev-vdW-DF2 by a mean 0.08 eV (4% of their mean size) and at most 0.37 eV, in 9 cases, and the formation energies by a mean 0.05 eV (4% of their mean size) and at most 0.20 eV, in 9 cases.", "With three times the starts, on the same potential, 1 of 119 states and 1 of 15 tops were new or over 0.05 eV lower."], "sites": [{"site_under_the_outermost_atoms_Å": 0.2, "the_guest_lies": "beside or over the vacancy, rather than in it", "formation_energy_eV": {"rev-vdW-DF2": 0.15, "RPBE": 0.7, "BEEF-vdW": 0.5, "r²SCAN+rVV10": 0.47, "range": "0.55 eV, 121% of their mean size", "signs": "agree"}, "energy_over_that_at_4.2_Å_eV": {"rev-vdW-DF2": -3.76, "RPBE": -3.88, "BEEF-vdW": -3.89, "r²SCAN+rVV10": -4.33, "range": "0.57 eV, 14% of their mean size", "signs": "agree"}, "in_rev-vdW-DF2": {"move_off_the_site_Å": 2.23, "height_over_the_clean_face's_outermost_atoms_Å": 1.43, "nearest_neighbours_Å": {"Si": [2.1], "Ru": [2.38]}, "bader_charge_e": -0.9, "largest_move_of_a_film_atom_Å": 0.22, "it_and_its_neighbours_Å": "S 0.00 0.00 1.43; Si 1.43 0.54 -0.02; Ru -1.36 1.21 -0.11"}}, {"site_under_the_outermost_atoms_Å": 2.2, "the_guest_lies": "in the site", "formation_energy_eV": {"rev-vdW-DF2": 3.59, "RPBE": 4.3, "BEEF-vdW": 4.08, "r²SCAN+rVV10": 4.43, "range": "0.84 eV, 20% of their mean size", "signs": "agree"}, "energy_over_that_at_4.2_Å_eV": {"rev-vdW-DF2": -0.32, "RPBE": -0.28, "BEEF-vdW": -0.31, "r²SCAN+rVV10": -0.36, "range": "0.08 eV, 25% of their mean size", "signs": "agree"}, "in_rev-vdW-DF2": {"move_off_the_site_Å": 0.58, "height_over_the_clean_face's_outermost_atoms_Å": -2.1, "nearest_neighbours_Å": {"Si": [2.28, 2.56, 2.62, 2.77], "Ru": [2.39, 2.48, 2.63]}, "bader_charge_e": -0.76, "largest_move_of_a_film_atom_Å": 0.42, "it_and_its_neighbours_Å": "S 0.00 0.00 -2.10; Si 1.35 1.84 -2.10; Ru 1.52 0.17 -0.26; Ru -1.19 2.17 -2.18; Si -0.83 0.93 -4.34; Si 2.28 -1.29 -2.10; Ru 1.61 0.20 -4.16; Si -2.77 0.18 -2.09"}}, {"site_under_the_outermost_atoms_Å": 4.2, "the_guest_lies": "in the site", "formation_energy_eV": {"rev-vdW-DF2": 3.91, "RPBE": 4.58, "BEEF-vdW": 4.38, "r²SCAN+rVV10": 4.8, "range": "0.89 eV, 20% of their mean size", "signs": "agree"}, "in_rev-vdW-DF2": {"move_off_the_site_Å": 0.68, "height_over_the_clean_face's_outermost_atoms_Å": -3.67, "nearest_neighbours_Å": {"Si": [2.25, 2.54, 2.56, 2.6], "Ru": [2.47, 2.47, 2.52]}, "bader_charge_e": -0.86, "largest_move_of_a_film_atom_Å": 0.35, "it_and_its_neighbours_Å": "S 0.00 0.00 -3.67; Si -0.43 1.19 -1.81; Ru 1.97 0.33 -2.24; Ru -1.75 -0.98 -2.24; Ru -0.84 2.32 -4.21; Si 1.66 1.84 -4.24; Si -2.47 0.35 -4.24; Si 0.64 -1.82 -1.94"}}], "doubts": ["Some of these results are doubtful; see the notes after them."], "notes_on_the_results": {"doubts": ["The state at 2.2 Å isn't the lowest that was found. A structure with the guest over 2.4 Å from the site lies 2.42 eV lower, in rev-vdW-DF2 on the structures' mesh, and such structures weren't sought for themselves."]}, "run_times": ["rev-vdW-DF2 single points on a crystal at several volumes in VASP, 2 runs (2 atoms): 370 s each on 16 vCPUs (AMD EPYC).", "RPBE single points on a crystal at several volumes in VASP, 2 runs (2 atoms): 31 to 45 s each on 16 vCPUs (AMD EPYC).", "BEEF-vdW single points on a crystal at several volumes in VASP, 2 runs (2 atoms): 384 to 431 s each on 16 vCPUs (AMD EPYC).", "r²SCAN+rVV10 single points on a crystal at several volumes in VASP, 2 runs (2 atoms): 89 to 132 s each on 16 vCPUs (AMD EPYC).", "a search with the learned potential PET-MAD, 4 runs (72 atoms): 43 to 77 s each on 16 vCPUs (AMD EPYC, Intel Xeon).", "rev-vdW-DF2 relaxation of a slab in VASP, with the learned potential PET-MAD choosing the steps, 9 runs (72 atoms): 981 to 1,543 s each on 16 vCPUs (AMD EPYC, Intel Xeon).", "rev-vdW-DF2 single point on a slab in VASP, with Bader's charges by critic2, 6 runs (72 atoms): 434 to 1,148 s each on 16 vCPUs (AMD EPYC, Intel Xeon).", "RPBE, BEEF-vdW and r²SCAN+rVV10 single points on a slab in VASP, 4 runs (72 atoms): 2,413 to 4,280 s each on 16 vCPUs (AMD EPYC).", "rev-vdW-DF2 test for spin in VASP, 4 runs (72 atoms): 1,546 to 4,299 s each on 16 vCPUs (AMD EPYC, Intel Xeon).", "rev-vdW-DF2 relaxation of a molecule, and its single points in four functionals, in VASP, 2 runs (2 to 3 atoms): 132 to 206 s each on 16 vCPUs (AMD EPYC)."]}